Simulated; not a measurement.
{"formula": "C12H16I3KMnO15", "space_group": "P1", "property": "refractive index and optical absorption", "method": {"name": "r²SCAN+U+rVV10 by independent particles, moved to HSE06's gap, without excitons, local fields, phonons or spin–orbit coupling", "program": "dft", "known_error": "We have no test on magnets, and in our tests on 54 other crystals with direct gaps over 1.2 eV, it missed the refractive index measured below the gap by 3% on average."}, "notes": ["In a magnet one shift for all transitions is crude, and those within an ion's own shell, which colour many such crystals, are missing. If p, d or f levels of I form a band edge, spin–orbit coupling mixes them, which can brighten a weak or forbidden transition, though not one that parity forbids, and can shrink the spread between polarisations.", "The onsets share the error of HSE06's gap. We have no test on such magnets, and in our tests on 44 magnetic insulators of 3d metals HSE06 missed the measured gap by 0.7 eV on average.", "Coordinates of k are in the reciprocal axes of the conventional cell.", "The remaining notes are on the crystal's structure and ground state.", "In our tests on oxides of divalent Mn or Ni, the gap in r²SCAN with a U was mostly too narrow, by up to 1.8 eV.", "With spin–orbit coupling a gap in r²SCAN+U+rVV10 is usually too narrow, so it needn't be nearer the real one than the gap without.", "r²SCAN+U+rVV10 can choose the wrong magnetic order, or give one to a crystal that really has none."], "caution": "Some of these results are doubtful; see the notes after them.", "values": {"refractive_index_at_long_wavelengths": 1.8, "electronic_permittivity": 3.28, "refractive_index_at_589_nm": 1.88, "refractive_index_at_589_nm_by_polarisation": {"at 49° from a": 1.68, "at 37° from b": 1.69, "at 45° from a": 2.27}, "birefringence_at_long_wavelengths": 0.42, "birefringence_at_589_nm": 0.589, "abbe_number": 11, "onset_of_direct_absorption_at_1_per_μm_eV": 3.23, "onset_above_band_gap_eV": 0.55, "onset_of_direct_absorption_at_10_per_μm_eV": 3.61, "direct_absorption_at_589_nm_per_μm": 0, "efficiency_of_an_ideal_solar_cell_0.5_μm_thick_by_direct_absorption_percent": 3.5}, "structure": {"cell": {"a": 5.752, "b": 9.037, "c": 10.891, "alpha": 92.43, "beta": 92.36, "gamma": 97.21}, "sites": [["K", "1a", -0.0027, 0.0049, -0.003], ["Mn", "1a", 0.6181, 0.0968, 0.7326], ["H", "1a", 0.0656, 0.0039, 0.6996], ["H", "1a", 0.0844, 0.6407, 0.9173], ["H", "1a", 0.1377, 0.6528, 0.7157], ["H", "1a", 0.1423, 0.0216, 0.2883], ["H", "1a", 0.1585, 0.2713, 0.3025], ["H", "1a", 0.2701, 0.3443, 0.0066], ["H", "1a", 0.3975, 0.3648, 0.8149], ["H", "1a", 0.4405, 0.4218, 0.1883], ["H", "1a", 0.4835, 0.9571, 0.9577], ["H", "1a", 0.5043, -0.0106, 0.3936], ["H", "1a", 0.523, 0.3284, 0.4207], ["H", "1a", 0.463, 0.1324, 0.9658], ["H", "1a", 0.7054, 0.4957, 0.9132], ["H", "1a", 0.8357, 0.0858, 0.5025], ["H", "1a", 0.8011, 0.491, 0.6389], ["H", "1a", 0.9078, 0.7943, 0.5909], ["C", "1a", 0.2671, 0.0739, 0.5169], ["C", "1a", 0.303, 0.2167, 0.2678], ["C", "1a", 0.4292, 0.3013, 0.1663], ["C", "1a", 0.4975, 0.0923, 0.4499], ["C", "1a", 0.5049, 0.223, 0.3657], ["C", "1a", 0.6127, 0.7616, 0.7022], ["C", "1a", 0.6755, 0.2579, 0.1806], ["C", "1a", 0.738, 0.4366, 0.8268], ["C", "1a", 0.7788, 0.5484, 0.7274], ["C", "1a", 0.8719, 0.8036, 0.6893], ["C", "1a", 0.9555, 0.3576, 0.8464], ["C", "1a", 0.9758, 0.6788, 0.7549], ["O", "1a", 0.0091, 0.7207, 0.8812], ["O", "1a", 0.0809, 0.0391, 0.4531], ["O", "1a", 0.1417, 0.4362, 0.8874], ["O", "1a", 0.2263, 0.0696, 0.2213], ["O", "1a", 0.2799, 0.0951, 0.6325], ["O", "1a", 0.3373, 0.2629, 0.0467], ["O", "1a", 0.4676, 0.8482, 0.7046], ["O", "1a", 0.484, 0.0465, 0.9104], ["O", "1a", 0.5437, 0.3293, 0.7896], ["O", "1a", 0.5605, 0.6168, 0.7147], ["O", "1a", 0.6896, 0.1159, 0.5377], ["O", "1a", 0.7177, 0.2216, 0.2966], ["O", "1a", 0.8155, 0.2512, 0.1017], ["O", "1a", 0.9282, 0.9493, 0.7392], ["O", "1a", 0.9373, 0.2208, 0.8185], ["I", "1a", 0.2183, 0.5984, 0.4385], ["I", "1a", 0.498, 0.7347, 0.0816], ["I", "1a", 0.8716, 0.6737, 0.2626]], "relaxed_in": "r²SCAN+U+rVV10 (U = 1.7 eV on Mn)", "starting_structure": "a measured one from the Crystallography Open Database"}, "ground_state": {"method": "r²SCAN+U+rVV10", "program": "dft", "energy_above_hull_meV_per_atom": 160, "magnetic_order": "ferromagnetic", "kind_of_order_is_decided_in_this_method": false}, "notes_on_the_results": {"notes": ["Every transition is moved up by 0.68 eV, which makes the least direct gap 2.77 eV, as in HSE06. The band gap in HSE06 is 2.68 eV, and without phonons nothing is absorbed between the two.", "The transition across r²SCAN+U+rVV10's least direct gap, at the zone-boundary point k = (0.5, 0, −0.5), is forbidden or nearly so: its Kane energy 2|p|²/m is under 0.01 eV. The first transition at that point whose mean Kane energy is 1 eV or more lies 0.96 eV higher.", "Direct absorption that is under 1 per μm, but can still matter in a thick piece, begins at the least direct gap of 2.77 eV.", "Some polarisation reaches 1 per μm at 2.91 eV, and at 4.88 eV all of them do, a spread of 1.97 eV. The first polarisation lies at 26° from a and the last at 36° from a, 56° apart. In between, the strongest absorption falls back to 0.00 per μm, at 4.22 eV.", "Up to 10 eV, the mean ε₂, smoothed by 0.1 eV, has peaks of 8.9 at 3.8 eV, 0.25 at 4.6 eV and 2.7 at 7.7 eV.", "The mean indices, the absorption, its onsets and the efficiency are from n and k averaged over the three principal polarisations, whose permittivities are the eigenvalues of the complex tensor. The electronic permittivity is the mean of those eigenvalues in the static limit, and so needn't be the mean index squared.", "Sunlight (AM1.5G) offers 4.2 mA/cm² above the band gap of 2.68 eV, of which a film 500 nm thick on a mirror, with no reflection at its front, absorbs 1.6 by direct transitions. With only the radiative loss of a perfect absorber with that gap, a film's efficiency would be 3.5%.", "At photon energies where a polarisation has a negative ε₁ and an ε₂ under 0.05, it reflects light and hardly absorbs it, so its k counts as zero in the absorption, the onsets and the efficiency.", "Spin–orbit coupling, which is left out, narrows the band gap by an estimated 0.13 eV, and may move the onsets by as much. The Abbe number would be lower, with the edge so near to blue light.", "The remaining notes are on the crystal's structure and ground state.", "The magnetic order is undecided, since the lowest states are too close to rank with confidence."]}, "run_times": {"this_property": ["HSE06 single point with band energies (48 atoms, 12 k-points, bands at 5 k-points, spin-polarised): 2.0 min on 32 vCPUs (AMD EPYC).", "r²SCAN+U+rVV10 single point with independent-particle optics, 2 runs (48 atoms, 80 k-points, spin-polarised): 4.2 min (1 k-point for the optics, 70 empty bands) and 82 min (133 empty bands, k·p interpolation between the k-points) on 16 vCPUs (AMD EPYC).", "Together these used 24 vCPU-hours."]}}